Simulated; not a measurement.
{"material": "A free film of α (corundum, R-3c) Al2O3 with (0001) faces, 8 layers of cations thick, at its crystal's own lattice, with 1 × (O replaced by 2 Cl) on each face of the cell", "series": ["A free film of α (corundum, R-3c) Al2O3 with (0001) faces, 8 layers of cations thick, at its crystal's own lattice, with both faces ended alike. What changes is the ending."], "method": "Plane-wave PAW DFT in VASP 6.6.1, with static nuclei and a 600 eV cutoff, on a neutral periodic film of Al16O22Cl4 with 14 Å of vacuum and a dipole correction. It was cut from the crystal's r²SCAN+rVV10 structure (indexed on a cell of 4.750, 4.750 and 12.963 Å at 90.0°, 90.0° and 120.0°), with a face of 4.750 × 4.750 Å at 60.0°. Energies are on a 3×3 k-mesh. Levels are on a 4×4 one with Γ, which can miss a band's edge, and so are HSE06's energies, as differences from r²SCAN+rVV10's. One-shot HSE06 is HSE06's energy and levels on r²SCAN+rVV10's orbitals, without self-consistency. There is no vibrational energy, substrate or electrode. The learned potential PET-MAD, with an electrostatic term of ours, relaxed 1001 arrangements of a face on 3 cuts of the crystal, with the inside held, and then 44 whole films. With its steps, r²SCAN+rVV10 relaxed 1 structure. No larger cell was searched, and no other phase unless the film fell into it. Every atom was free, with no symmetry. The other functionals' values are single points on that structure and on its crystal's. By our own marks, a film keeps its phase if at most a twentieth of its middle layers' bonds break, as few are new, and as vectors they lie within 0.35 Å of the crystal's on average. A bond that moves by over 1.2 Å counts as broken.", "known_errors": ["We have no measured energy for this sort of ending.", "The crystals' ionisation energies in HSE06, one-shot or self-consistent, against 9 from photoemission on oxides and GaN: 7% off on average (our mark is 10%), and 3 are too large in size; the changes between them are 71% off (mark 50%), and 24 of 27 go the right way. This missed our marks.", "A search with twice the effort, from another seed, found a lower form, by over 0.02 J/m², in 3 of 34 films with an ending or moved ions that keep their phase. The largest gain was 0.09 J/m², or 8% of their mean surface energy.", "The records give the forms so found, but a film with no such start may have missed as much.", "In PBEsol, Quantum ESPRESSO's energies for each area differ from VASP's by 1.1% on average, in 82 of our bare films.", "On average over the 27 of our bare Al2O3 films that had both, one-shot HSE06 differs from self-consistent HSE06 by 0.2% in the energy for each area, +0.06 eV (+0.8%) in the ionisation energy and -0.01 eV (-0.2%) in the gap."], "thickness_at_the_crystal's_density_nm": 1.73, "r²SCAN+rVV10_phase": "Of the 72 bonds that its middle has as cut, it has broken 0, and it has made 0 new. As vectors they lie 0.04 Å from the crystal's. The coordination there is 5.8. So it keeps its phase.", "energies": {"about": "The film's energy over that of its crystal and the gases, for the area of its two faces, so it's their mean. The cell takes up 4 HCl and gives off 2 H2O, as free molecules at 0 K.", "surface_energy_J_per_m2": {"r²SCAN+rVV10": 1.689, "r²SCAN": 1.614, "PBEsol": 1.49, "LDA": 1.518, "one-shot HSE06": 1.471, "spread_as_percent_of_the_main_value": 13}, "the_compound's_usual_phase": "α (corundum, R-3c)", "the_film's_energy_over_that_phase's_crystal_and_the_gases_meV_per_cation": {"r²SCAN+rVV10": 257.4, "r²SCAN": 245.9, "PBEsol": 227.0, "LDA": 231.4, "one-shot HSE06": 224.2}, "coverage": "5.12 × (O replaced by 2 Cl) per nm²", "energy_of_the_change_from_the_bare_film_eV": {"for": "each (O replaced by 2 Cl)", "r²SCAN+rVV10": -0.563, "r²SCAN": -0.371, "PBEsol": -0.443, "LDA": -0.619, "one-shot HSE06": -0.333, "methods_agree_on_the_sign": "yes"}}, "r²SCAN+rVV10_stress": {"about": "The film's stress beyond its crystal's, as the mean of its two faces. It's positive where a face would shrink, and x is along the cell's first axis.", "surface_stress_N_per_m": {"xx": -5.57, "yy": -6.02, "xy": -1.25}}, "levels_eV": {"the_top's_vacuum_over_the_bottom's": {"r²SCAN+rVV10": 0.0, "r²SCAN": 0.0, "PBEsol": 0.0, "LDA": 0.0}, "about_the_edges": "Against the vacuum beside each face. The film's own edges are its last filled and first empty levels, wherever in the film they lie. The crystal's edges are those of the bulk, placed by the mean potential at the middle layers' cations, so they leave out surface states and confinement.", "the_film's_own_edges": {"r²SCAN+rVV10": {"top": {"ionisation_energy": 8.83, "electron_affinity": 2.85}, "bottom": {"ionisation_energy": 8.83, "electron_affinity": 2.85}, "gap": 5.98}, "one-shot HSE06": {"top": {"ionisation_energy": 9.51, "electron_affinity": 2.73}, "bottom": {"ionisation_energy": 9.52, "electron_affinity": 2.73}, "gap": 6.78}}, "the_crystal's_edges": {"r²SCAN+rVV10": {"top": {"ionisation_energy": 10.05, "electron_affinity": 2.86}, "bottom": {"ionisation_energy": 10.05, "electron_affinity": 2.86}, "gap": 7.19}, "one-shot HSE06": {"top": {"ionisation_energy": 10.86, "electron_affinity": 2.72}, "bottom": {"ionisation_energy": 10.86, "electron_affinity": 2.72}, "gap": 8.14}}, "change_in_the_crystal's_ionisation_energy_from_the_bare_film_as_the_faces'_mean": {"r²SCAN+rVV10": 3.28, "one-shot HSE06": 3.28, "methods_agree_on_the_sign": "yes"}}, "r²SCAN+rVV10_structure": {"about": "Coordinations are Hoppe's effective ones, with their weighted bond lengths. An anion's charge is Bader's, with its hydrogens'. A face's anions are those down to 1.2 Å under its outer layer of cations. As cut, each layer has cations at more than one height, and the spacings are between the layers' mean heights, not between single planes.", "space_group_within_0.05_A": "P1", "its_cut_leaves_two_like_faces": true, "the_crystal": {"coordination": 5.8, "bond_A": 1.899, "bader_charge_e": 2.52, "anions": ["6 O on 4 cations at 1.91 Å, -1.68 e"]}, "layers_of_cations_from_the_top": {"coordination": [4.9, 5.6, 5.8, 5.8, 5.8, 5.8, 5.6, 4.9], "bond_A": [1.935, 1.896, 1.898, 1.898, 1.898, 1.897, 1.896, 1.935], "bader_charge_e": [2.48, 2.51, 2.52, 2.52, 2.52, 2.52, 2.51, 2.48]}, "spacings_between_them_A": [2.124, 2.217, 2.15, 2.16, 2.15, 2.217, 2.124], "their_changes_from_the_crystal's_percent": [-1.7, 2.6, -0.5, 0.0, -0.5, 2.6, -1.7], "each_face's_anions_and_any_foreign_ones_inside": {"top": ["1 Cl on 1 cation at 2.08 Å, -0.78 e", "1 Cl on 4 cations at 2.43 Å, -0.87 e", "2 O on 3 cations at 1.79 Å, -1.65 e"], "bottom": ["1 Cl on 1 cation at 2.08 Å, -0.78 e", "1 Cl on 4 cations at 2.43 Å, -0.87 e", "2 O on 3 cations at 1.79 Å, -1.65 e"]}, "cell_A": [[4.75, 0.0, 0.0], [2.375, 4.113, 0.0], [0.0, 0.0, 35.2]], "fractional_positions": {"Cl": "0.0031 0.8532 0.8004; 0.0211 0.3383 0.7360; 0.3543 0.9808 0.2640; 0.8513 0.9988 0.1996", "Al": "0.0208 0.8674 0.7415; 0.3737 0.3230 0.6887; 0.6506 0.6885 0.6795; 0.9999 0.0009 0.6300; 0.3269 0.3395 0.6153; 0.6641 0.6712 0.5682; 0.9967 0.0056 0.5546; 0.3298 0.3385 0.5068; 0.6629 0.6720 0.4932; 0.9971 0.0050 0.4454; 0.3300 0.3378 0.4318; 0.6611 0.6749 0.3847; 0.9956 0.0020 0.3700; 0.3339 0.3512 0.3205; 0.6915 0.6283 0.3113; 0.8830 0.9811 0.2585", "O": "0.3665 0.6518 0.7128; 0.6882 0.9720 0.7115; 0.3298 0.0367 0.6537; 0.0273 0.6341 0.6535; 0.6505 0.3437 0.6529; 0.6907 0.0042 0.5923; 0.3032 0.6990 0.5922; 0.9988 0.3088 0.5915; 0.9697 0.6721 0.5307; 0.6627 0.3655 0.5307; 0.3576 0.9775 0.5306; 0.0229 0.3390 0.4693; 0.3299 0.6440 0.4693; 0.6366 0.0320 0.4693; 0.3023 0.0031 0.4085; 0.9969 0.6986 0.4078; 0.6897 0.3111 0.4077; 0.9890 0.3514 0.3471; 0.6562 0.9746 0.3465; 0.3614 0.6720 0.3463; 0.6550 0.3137 0.2885; 0.0131 0.6354 0.2872"}}, "run_times": ["a crystal's r²SCAN+rVV10 relaxation in VASP, with steps from PET-MAD (10 atoms): 409 s on 8 vCPUs (AMD EPYC).", "a search of the faces with the learned potential PET-MAD, 10 runs (40 to 42 atoms): 72 to 226 s each on 16 vCPUs (AMD EPYC, Intel Xeon).", "a film's r²SCAN+rVV10 relaxation in VASP, with steps from PET-MAD, 2 runs (40 to 42 atoms): 352 to 428 s each on 16 vCPUs (AMD EPYC).", "relaxations with the learned potential PET-MAD, 3 runs (40 to 42 atoms): 16 to 29 s each on 8 vCPUs (AMD EPYC).", "a film's single points in VASP, in r²SCAN+rVV10, r²SCAN, PBEsol and the LDA, with Bader's charges by critic2, 2 runs (40 to 42 atoms): 356 to 370 s each on 16 vCPUs (AMD EPYC).", "a film's one-shot HSE06 single point in VASP, after one in r²SCAN+rVV10, 2 runs (40 to 42 atoms): 543 to 547 s each on 16 vCPUs (AMD EPYC).", "a crystal's single points in VASP, in r²SCAN+rVV10, r²SCAN, PBEsol and the LDA, with Bader's charges by critic2, 2 runs (10 atoms): 139 to 185 s each on 8 vCPUs (AMD EPYC).", "a crystal's one-shot HSE06 single point in VASP, after one in r²SCAN+rVV10 (10 atoms): 135 s on 16 vCPUs (AMD EPYC).", "a crystal's one-shot HSE06 single point in VASP, after one in r²SCAN+rVV10 (10 atoms): 212 s on 8 vCPUs (AMD EPYC).", "a molecule's r²SCAN+rVV10 relaxation in VASP, and its single points in the other functionals, 2 runs (2 to 3 atoms): 239 to 457 s each on 16 vCPUs (AMD EPYC)."]}